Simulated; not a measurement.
{"formula": "Cs2PdIrO4", "space_group": "Amm2", "property": "magnetic ground state among collinear orders", "method": {"name": "r²SCAN", "program": "dft", "known_error": "On insulators without a U in our tests, it told rightly whether a magnet has a net moment or is an antiferromagnet in 124 of 135, missed measured ordered moments by 0.4 μB on average, and gave an order to 9 of 22 that really have none. Its competing phases and elements may have used any of our builds. Put on one zero, their energies agreed within 0.13 meV per atom in nine of ten, but about one magnetic run in fifty ended in another state."}, "notes": ["The moments are spins alone, and a site's is that within a sphere whose radius is about 0.4 of its atom's shortest bond. That holds only a third to three quarters of a 4d or 5d ion's spin.", "A label such as O1 counts that element's sites, in the structure's order.", "The values with spin–orbit coupling rest on a further run, with no atom moved and the spins started along c. All the others leave it out.", "With spin–orbit coupling a gap in r²SCAN is usually too narrow, so it needn't be nearer the real one than the gap without.", "The magnetic orders were compared without spin–orbit coupling, which is strong on Ir, and can change which is lowest."], "caution": "Some of these results are doubtful; see the notes after them.", "values": {"magnetic_order": "antiferromagnetic", "kind_of_order_is_decided_in_this_method": true, "net_moment_μB_per_formula_unit": 0.0, "site_moments_μB": {"Ir": [1.16, -1.16], "O1": [0.27, -0.27], "O2": [0.26, -0.26]}, "with_spin_orbit": {"sizes_of_spin_moments_μB": {"Ir": 1.11, "O": 0.26}}, "without_it_on_the_same_k_points": {"sizes_of_spin_moments_μB": {"Ir": 1.16, "O": 0.27}}, "list_of_orders": [{"order": "the ground state's order (spins opposed in none of the Ir–Ir pairs at 5.37 Å, all at 5.87 Å and none at 6.78 Å)", "energy_meV_per_magnetic_atom": -22}, {"order": "spins opposed in none of the Ir–Ir pairs at 5.37 Å, all at 5.87 Å and all at 6.78 Å", "energy_meV_per_magnetic_atom": -21}, {"order": "spins opposed in all of the Ir–Ir pairs at 5.37 Å, all at 5.87 Å and half at 6.78 Å", "energy_meV_per_magnetic_atom": -21}, {"order": "spins opposed in all of the Ir–Ir pairs at 5.37 Å, none at 5.87 Å and half at 6.78 Å", "energy_meV_per_magnetic_atom": -0.4}, {"order": "parallel spins", "energy_meV_per_magnetic_atom": 0}]}, "structure": {"cell": {"a": 5.887, "b": 5.368, "c": 12.422}, "sites": [["Cs", "2a", 0, 0, 0], ["Cs", "2b", 0.5, 0, 0.3705], ["Pd", "2a", 0, 0, 0.6865], ["Ir", "2b", 0.5, 0, 0.6815], ["O", "4c", 0.2572, 0, 0.5794], ["O", "4c", 0.2657, 0, 0.7887]], "relaxed_in": "r²SCAN", "starting_structure": "a calculated one from the Open Quantum Materials Database"}, "ground_state": {"method": "r²SCAN", "program": "dft", "energy_above_hull_meV_per_atom": 26}, "notes_on_the_results": {"notes": ["By their coarse meshes of k-points, the list's energies can be several meV off.", "Spins are parallel out to 5.37 Å, and opposed in all of the Ir–Ir pairs at 5.89 Å and in none at 6.77 Å. The spins form alternating (100) layers, 5.9 Å apart.", "This is the lowest state found from seven collinear starts. The list's distances and energies, per Ir, are from rougher runs with fewer k-points, on the structure relaxed from parallel spins. With the two compared states relaxed and with the full k-points, this state lies 22 meV per Ir below parallel spins. The list leaves out further states, from +0.2 up.", "Without a U, the gap in r²SCAN of a compound with moments on an open d shell can be several times too narrow."]}}